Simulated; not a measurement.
{"formula": "KBi2SbO6", "space_group": "R3", "property": "Mössbauer parameters", "of": {"nucleus": "121Sb"}, "method": {"name": "r²SCAN", "program": "dft", "known_error": "In our tests its isomer shifts missed 16 measured ones by 0.5 mm/s on average, and its quadrupole couplings missed 83 measured ones of various elements, three of them Sb's, by 10% in the median."}, "notes": ["The parameters are for atoms at rest. Velocities are for the γ ray of 37.13 keV. The coupling is eQVzz, for the ground level's tabulated quadrupole moment Q of −543 mb (Stone, IAEA, INDC(NDS)-0833, 2021).", "The isomer shift is against InSb, from the density at the nucleus by a straight line that is fitted to the measured shifts of 16 sites. In our tests that line put InSb itself at +0.47 mm/s, and not at zero. How well it ranks similar crystals hasn't been tested.", "Spin–orbit coupling is left out, which can move the gradients at and beside Bi and Sb. In our tests it moved some heavy elements' by next to nothing, and Bi's in Bi₂Se₃ by over half.", "The remaining notes are on the crystal's structure and ground state.", "With spin–orbit coupling a gap in r²SCAN is usually too narrow, so it needn't be nearer the real one than the gap without."], "values": {"sites": {"Sb": {"isomer_shift_mm_per_s": 7.37, "quadrupole_coupling_mm_per_s": -0.75, "Vzz_1e21_V_per_m2": 1.7, "asymmetry": 0, "Vzz_axis": "along c"}}}, "structure": {"cell": {"a": 5.966, "c": 15.323}, "sites": [["K", "3a", 0, 0, 0], ["Bi", "3a", 0, 0, 0.2222], ["Bi", "3a", 0, 0, 0.7298], ["Sb", "3a", 0, 0, 0.5249], ["O", "9b", 0.0612, 0.363, 0.1284], ["O", "9b", 0.1006, 0.7039, 0.2823]], "relaxed_in": "r²SCAN", "starting_structure": "a calculated one from the Alexandria database"}, "ground_state": {"method": "r²SCAN", "program": "dft", "energy_above_hull_meV_per_atom": 80, "magnetic_order": "none"}, "notes_on_the_results": {"notes": ["By Löwdin's projections, Sb's valence shell holds 1.03 s and 1.80 p electrons, of which the p orbital along the axis of Vzz holds 0.59 electrons, and the two across it 0.60 each on average. These counts move charge from anions to cations, so they compare only between sites with like neighbours, and to about 0.03 electron. In our tests an imbalance of under 0.2 electron followed the gradient poorly. In a few test crystals an s electron was worth about −19 mm/s of shift, and a p electron +1.", "The remaining notes are on the crystal's structure and ground state.", "Without spin–orbit coupling, a wide gap in r²SCAN of an oxide of Bi is typically within about 10% of the measured edge of absorption."]}, "run_times": {"this_property": ["r²SCAN single point with electric field gradients (10 atoms, 320 k-points): 30 s on 4 vCPUs (Intel Xeon).", "r²SCAN single point (10 atoms, 320 k-points): 23 s on 4 vCPUs (Intel Xeon).", "Together these used 3.5 vCPU-minutes."]}}